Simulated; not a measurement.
{"material": "amorphous Ca₀.₆Hf₀.₄O₁.₄ on 4H-SiC", "family": "amorphous insulators on GaN and silicon carbide", "design": {"channel": "4H-SiC", "host": "Ca", "guest": "Hf", "share": 0.4, "nitrogen": 0}, "what": "one periodic stack of amorphous Ca₀.₆Hf₀.₄O₁.₄ and 4H-SiC(0001), with two interfaces", "formula": "Ca24Hf16C120H24O68Si120", "method": "Quenched from the melt with the learned potential PET-MAD, and partly relaxed in r²SCAN with the channel's inner planes held. The barriers use this stack's line-up, HSE06 edges for the channel, and dielectric-dependent PBE0 edges for the vibrating glass. The channel is two mirrored halves, whose backs are capped with hydrogen and face each other across a gap.", "check_against_measurements": {"summary": "Barriers for holes were compared with 18 photoemission values from three groups, mostly of simple oxides on GaN. A change of insulator within one group's values was 0.63 eV off, against 1.03 eV for predicting no change, but among the metal oxides alone it was hardly better than predicting no change. Barriers for electrons failed the same check (1.6 eV off, no better than no change), and oxynitrides, the interface's own dipole and the other properties are unchecked.", "properties": {"barrier for holes": {"bar": "missed, with an error in a change of 0.63 eV, where 0.5 was allowed and predicting no change gives 1.03", "least_change_taken_as_resolved": "0.65 eV"}}, "failed": {"barrier for electrons": "an error in a change of 1.63 eV, against a bar of 0.50 and 1.60 for predicting no change"}}, "known_limit": "Against 12 measured cases on GaN and SiC, ten of this method's conduction edges were within about 0.8 eV, as often high as low. MgO's was about 3 eV too low, and that of an oxide of Al and Ti 1.5 eV too high. So a change in the barrier for electrons between insulators was no better than predicting none.", "caveats": ["By our own rule, a cell is partly crystallised if its cations' strongest Bragg peak is over half a perfect crystal's. Glassy ones have 0.15 to 0.4 of it, and some lie between.", "The hybrid's gaps of these glasses can miss those of real films by about 2 eV either way. Silica's is 9.9 eV against a measured 8.9 (Afanas'ev and Stesmans, 2000), and MgO's barriers on GaN are 2.3 eV for holes and 0.1 for electrons, against a measured 1.2 and 2.8 (Supardan and colleagues, 2019)."], "quench_ps": 13.8, "partly_crystallised": false, "strongest_bragg_peak_of_the_cations": 0.339, "barriers_ev": {"electrons": 0.603, "holes": 2.219}, "r2scan_gap_at_one_k_point_ev": 1.179, "largest_force_left_ev_angstrom": 0.231, "structure_from_learned_potential": {"lattice_angstrom": [[9.228, 5.328, 0.0], [-9.228, 5.328, 0.0], [0.0, 0.0, 47.342]], "sites_fractional": [["Si", 0.0067, 0.5058, 0.5808], ["Si", 0.1739, 0.8366, 0.5802], ["Si", 0.0013, 0.005, 0.5789], ["Si", 0.1651, 0.3349, 0.5792], ["Si", 0.3364, 0.6688, 0.5808], ["Si", 0.3318, 0.1698, 0.5805], ["Si", 0.5059, 0.5061, 0.5801], ["Si", 0.6715, 0.8344, 0.5795], ["Si", 0.5024, 0.0061, 0.5787], ["Si", 0.667, 0.3361, 0.574], ["Si", 0.8374, 0.6723, 0.5797], ["Si", 0.8363, 0.1764, 0.5774], ["C", 0.1706, 0.6698, 0.5661], ["C", 0.3349, 0.0042, 0.5658], ["C", 0.167, 0.1697, 0.5655], ["C", 0.336, 0.5018, 0.5668], ["C", 0.503, 0.8361, 0.5666], ["C", 0.4997, 0.3365, 0.5658], ["C", 0.6708, 0.669, 0.5652], ["C", 0.8347, 0.005, 0.5657], ["C", 0.6682, 0.1702, 0.5641], ["C", 0.8379, 0.5044, 0.5663], ["C", 0.0049, 0.8378, 0.5666], ["C", 0.0035, 0.3405, 0.5649], ["Si", 0.1676, 0.6671, 0.5263], ["Si", 0.3328, 0.0002, 0.5261], ["Si", 0.1665, 0.1669, 0.5259], ["Si", 0.3338, 0.5005, 0.5265], ["Si", 0.5, 0.8332, 0.5264], ["Si", 0.4994, 0.3337, 0.5256], ["Si", 0.6672, 0.6671, 0.5258], ["Si", 0.8335, 0.0006, 0.5259], ["Si", 0.6667, 0.1668, 0.5247], ["Si", 0.8346, 0.501, 0.5257], ["Si", 0.0011, 0.8344, 0.5263], ["Si", 0.0013, 0.3351, 0.5256], ["C", 0.1667, 0.5, 0.5125], ["C", 0.3333, 0.8333, 0.5125], ["C", 0.1667, 1.0, 0.5125], ["C", 0.3333, 0.3333, 0.5125], ["C", 0.5, 0.6667, 0.5125], ["C", 0.5, 0.1667, 0.5125], ["C", 0.6667, 0.5, 0.5125], ["C", 0.8333, 0.8333, 0.5125], ["C", 0.6667, 1.0, 0.5125], ["C", 0.8333, 0.3333, 0.5125], ["C", 0.0, 0.6667, 0.5125], ["C", 0.0, 0.1667, 0.5125], ["Si", 0.1667, 0.5, 0.4725], ["Si", 0.3333, 0.8333, 0.4725], ["Si", 0.1667, 1.0, 0.4725], ["Si", 0.3333, 0.3333, 0.4725], ["Si", 0.5, 0.6667, 0.4725], ["Si", 0.5, 0.1667, 0.4725], ["Si", 0.6667, 0.5, 0.4725], ["Si", 0.8333, 0.8333, 0.4725], ["Si", 0.6667, 1.0, 0.4725], ["Si", 0.8333, 0.3333, 0.4725], ["Si", 0.0, 0.6667, 0.4725], ["Si", 0.0, 0.1667, 0.4725], ["C", 0.1667, 0.6667, 0.4592], ["C", 0.3333, 0.0, 0.4592], ["C", 0.1667, 0.1667, 0.4592], ["C", 0.3333, 0.5, 0.4592], ["C", 0.5, 0.8333, 0.4592], ["C", 0.5, 0.3333, 0.4592], ["C", 0.6667, 0.6667, 0.4592], ["C", 0.8333, 0.0, 0.4592], ["C", 0.6667, 0.1667, 0.4592], ["C", 0.8333, 0.5, 0.4592], ["C", 0.0, 0.8333, 0.4592], ["C", 0.0, 0.3333, 0.4592], ["Si", 0.1667, 0.6667, 0.4193], ["Si", 0.3333, 0.0, 0.4193], ["Si", 0.1667, 0.1667, 0.4193], ["Si", 0.3333, 0.5, 0.4193], ["Si", 0.5, 0.8333, 0.4193], ["Si", 0.5, 0.3333, 0.4193], ["Si", 0.6667, 0.6667, 0.4193], ["Si", 0.8333, 0.0, 0.4193], ["Si", 0.6667, 0.1667, 0.4193], ["Si", 0.8333, 0.5, 0.4193], ["Si", 0.0, 0.8333, 0.4193], ["Si", 0.0, 0.3333, 0.4193], ["C", 1.0, 0.5, 0.4061], ["C", 0.1667, 0.8333, 0.4061], ["C", 0.0, 0.0, 0.4061], ["C", 0.1667, 0.3333, 0.4061], ["C", 0.3333, 0.6667, 0.4061], ["C", 0.3333, 0.1667, 0.4061], ["C", 0.5, 0.5, 0.4061], ["C", 0.6667, 0.8333, 0.4061], ["C", 0.5, 1.0, 0.4061], ["C", 0.6667, 0.3333, 0.4061], ["C", 0.8333, 0.6667, 0.4061], ["C", 0.8333, 0.1667, 0.4061], ["Si", 1.0, 0.5, 0.3661], ["Si", 0.1667, 0.8333, 0.3661], ["Si", 0.0, 0.0, 0.3661], ["Si", 0.1667, 0.3333, 0.3661], ["Si", 0.3333, 0.6667, 0.3661], ["Si", 0.3333, 0.1667, 0.3661], ["Si", 0.5, 0.5, 0.3661], ["Si", 0.6667, 0.8333, 0.3661], ["Si", 0.5, 1.0, 0.3661], ["Si", 0.6667, 0.3333, 0.3661], ["Si", 0.8333, 0.6667, 0.3661], ["Si", 0.8333, 0.1667, 0.3661], ["C", 0.1667, 0.6667, 0.3528], ["C", 0.3333, 0.0, 0.3528], ["C", 0.1667, 0.1667, 0.3528], ["C", 0.3333, 0.5, 0.3528], ["C", 0.5, 0.8333, 0.3528], ["C", 0.5, 0.3333, 0.3528], ["C", 0.6667, 0.6667, 0.3528], ["C", 0.8333, 0.0, 0.3528], ["C", 0.6667, 0.1667, 0.3528], ["C", 0.8333, 0.5, 0.3528], ["C", 0.0, 0.8333, 0.3528], ["C", 0.0, 0.3333, 0.3528], ["H", 0.1667, 0.6667, 0.3302], ["H", 0.3333, 0.0, 0.3302], ["H", 0.1667, 0.1667, 0.3302], ["H", 0.3333, 0.5, 0.3302], ["H", 0.5, 0.8333, 0.3302], ["H", 0.5, 0.3333, 0.3302], ["H", 0.6667, 0.6667, 0.3302], ["H", 0.8333, 0.0, 0.3302], ["H", 0.6667, 0.1667, 0.3302], ["H", 0.8333, 0.5, 0.3302], ["H", 0.0, 0.8333, 0.3302], ["H", 0.0, 0.3333, 0.3302], ["Si", 0.9997, 0.5, 0.0005], ["Si", 0.1652, 0.8319, 0.9995], ["Si", 0.9975, 0.001, 0.9976], ["Si", 0.1678, 0.3304, 0.9991], ["Si", 0.3357, 0.6641, 0.9998], ["Si", 0.3306, 0.1648, 0.0002], ["Si", 0.4995, 0.501, 0.0008], ["Si", 0.6675, 0.8344, 0.0002], ["Si", 0.4996, 0.9994, 0.9996], ["Si", 0.6614, 0.3334, 0.0], ["Si", 0.8328, 0.6656, 0.9988], ["Si", 0.8321, 0.1726, 0.9985], ["C", 0.1687, 0.6671, 0.0129], ["C", 0.332, 0.9982, 0.0129], ["C", 0.164, 0.1634, 0.0131], ["C", 0.333, 0.4991, 0.0135], ["C", 0.5001, 0.8327, 0.0131], ["C", 0.4968, 0.3333, 0.0136], ["C", 0.6677, 0.6676, 0.013], ["C", 0.8326, 0.0037, 0.012], ["C", 0.6647, 0.1676, 0.0128], ["C", 0.8313, 0.499, 0.0131], ["C", 0.9989, 0.8337, 0.0121], ["C", 0.0004, 0.3332, 0.0128], ["Si", 0.1673, 0.6668, 0.053], ["Si", 0.3328, 0.9994, 0.053], ["Si", 0.1658, 0.1658, 0.0528], ["Si", 0.3331, 0.4997, 0.0532], ["Si", 0.5, 0.8332, 0.0531], ["Si", 0.4993, 0.3333, 0.0533], ["Si", 0.6672, 0.6669, 0.053], ["Si", 0.8336, 0.0012, 0.0525], ["Si", 0.6665, 0.1668, 0.0529], ["Si", 0.8329, 0.5, 0.053], ["Si", 0.9999, 0.8337, 0.0525], ["Si", 0.9999, 0.3329, 0.0528], ["C", 0.1667, 0.5, 0.0664], ["C", 0.3333, 0.8333, 0.0664], ["C", 0.1667, 1.0, 0.0664], ["C", 0.3333, 0.3333, 0.0664], ["C", 0.5, 0.6667, 0.0664], ["C", 0.5, 0.1667, 0.0664], ["C", 0.6667, 0.5, 0.0664], ["C", 0.8333, 0.8333, 0.0664], ["C", 0.6667, 1.0, 0.0664], ["C", 0.8333, 0.3333, 0.0664], ["C", 0.0, 0.6667, 0.0664], ["C", 0.0, 0.1667, 0.0664], ["Si", 0.1667, 0.5, 0.1064], ["Si", 0.3333, 0.8333, 0.1064], ["Si", 0.1667, 1.0, 0.1064], ["Si", 0.3333, 0.3333, 0.1064], ["Si", 0.5, 0.6667, 0.1064], ["Si", 0.5, 0.1667, 0.1064], ["Si", 0.6667, 0.5, 0.1064], ["Si", 0.8333, 0.8333, 0.1064], ["Si", 0.6667, 1.0, 0.1064], ["Si", 0.8333, 0.3333, 0.1064], ["Si", 0.0, 0.6667, 0.1064], ["Si", 0.0, 0.1667, 0.1064], ["C", 0.1667, 0.6667, 0.1197], ["C", 0.3333, 0.0, 0.1197], ["C", 0.1667, 0.1667, 0.1197], ["C", 0.3333, 0.5, 0.1197], ["C", 0.5, 0.8333, 0.1197], ["C", 0.5, 0.3333, 0.1197], ["C", 0.6667, 0.6667, 0.1197], ["C", 0.8333, 0.0, 0.1197], ["C", 0.6667, 0.1667, 0.1197], ["C", 0.8333, 0.5, 0.1197], ["C", 0.0, 0.8333, 0.1197], ["C", 0.0, 0.3333, 0.1197], ["Si", 0.1667, 0.6667, 0.1596], ["Si", 0.3333, 0.0, 0.1596], ["Si", 0.1667, 0.1667, 0.1596], ["Si", 0.3333, 0.5, 0.1596], ["Si", 0.5, 0.8333, 0.1596], ["Si", 0.5, 0.3333, 0.1596], ["Si", 0.6667, 0.6667, 0.1596], ["Si", 0.8333, 0.0, 0.1596], ["Si", 0.6667, 0.1667, 0.1596], ["Si", 0.8333, 0.5, 0.1596], ["Si", 0.0, 0.8333, 0.1596], ["Si", 0.0, 0.3333, 0.1596], ["C", 1.0, 0.5, 0.1727], ["C", 0.1667, 0.8333, 0.1727], ["C", 0.0, 0.0, 0.1727], ["C", 0.1667, 0.3333, 0.1727], ["C", 0.3333, 0.6667, 0.1727], ["C", 0.3333, 0.1667, 0.1727], ["C", 0.5, 0.5, 0.1727], ["C", 0.6667, 0.8333, 0.1727], ["C", 0.5, 1.0, 0.1727], ["C", 0.6667, 0.3333, 0.1727], ["C", 0.8333, 0.6667, 0.1727], ["C", 0.8333, 0.1667, 0.1727], ["Si", 1.0, 0.5, 0.2127], ["Si", 0.1667, 0.8333, 0.2127], ["Si", 0.0, 0.0, 0.2127], ["Si", 0.1667, 0.3333, 0.2127], ["Si", 0.3333, 0.6667, 0.2127], ["Si", 0.3333, 0.1667, 0.2127], ["Si", 0.5, 0.5, 0.2127], ["Si", 0.6667, 0.8333, 0.2127], ["Si", 0.5, 1.0, 0.2127], ["Si", 0.6667, 0.3333, 0.2127], ["Si", 0.8333, 0.6667, 0.2127], ["Si", 0.8333, 0.1667, 0.2127], ["C", 0.1667, 0.6667, 0.2261], ["C", 0.3333, 0.0, 0.2261], ["C", 0.1667, 0.1667, 0.2261], ["C", 0.3333, 0.5, 0.2261], ["C", 0.5, 0.8333, 0.2261], ["C", 0.5, 0.3333, 0.2261], ["C", 0.6667, 0.6667, 0.2261], ["C", 0.8333, 0.0, 0.2261], ["C", 0.6667, 0.1667, 0.2261], ["C", 0.8333, 0.5, 0.2261], ["C", 0.0, 0.8333, 0.2261], ["C", 0.0, 0.3333, 0.2261], ["H", 0.1667, 0.6667, 0.2487], ["H", 0.3333, 0.0, 0.2487], ["H", 0.1667, 0.1667, 0.2487], ["H", 0.3333, 0.5, 0.2487], ["H", 0.5, 0.8333, 0.2487], ["H", 0.5, 0.3333, 0.2487], ["H", 0.6667, 0.6667, 0.2487], ["H", 0.8333, 0.0, 0.2487], ["H", 0.6667, 0.1667, 0.2487], ["H", 0.8333, 0.5, 0.2487], ["H", 0.0, 0.8333, 0.2487], ["H", 0.0, 0.3333, 0.2487], ["Hf", 0.9472, 0.3934, 0.7801], ["O", 0.3251, 0.959, 0.9111], ["O", 0.5517, 0.7008, 0.6663], ["Ca", 0.6928, 0.4871, 0.7664], ["O", 0.199, 0.0071, 0.6819], ["O", 0.842, 0.676, 0.6139], ["O", 0.7957, 0.0775, 0.6602], ["O", 0.1657, 0.8244, 0.9639], ["O", 0.5975, 0.2073, 0.6689], ["O", 0.5707, 0.2808, 0.9124], ["Hf", 0.545, 0.7908, 0.8728], ["Ca", 0.7692, 0.3605, 0.6363], ["O", 0.757, 0.4492, 0.7204], ["O", 0.9517, 0.2392, 0.8016], ["Hf", 0.2253, 0.1897, 0.6984], ["O", 0.7239, 0.7516, 0.7861], ["Ca", 0.5609, 0.8957, 0.6412], ["Ca", 0.9627, 0.7791, 0.7083], ["O", 0.5165, 0.0291, 0.6121], ["O", 0.0361, 0.6688, 0.6724], ["O", 0.2186, 0.6769, 0.7277], ["O", 0.9612, 0.6192, 0.775], ["Ca", 0.4057, 0.3596, 0.8724], ["O", 0.4414, 0.7516, 0.9134], ["Hf", 0.9692, 0.1556, 0.6375], ["Ca", 0.7344, 0.067, 0.8159], ["O", 0.7641, 0.6256, 0.8349], ["O", 0.7062, 0.1114, 0.9073], ["O", 0.2839, 0.2353, 0.911], ["Ca", 0.8139, 0.0077, 0.9358], ["O", 0.9407, 0.3081, 0.743], ["O", 0.1635, 0.6656, 0.9199], ["Ca", 0.3154, 0.4567, 0.767], ["O", 0.3869, 0.1601, 0.8483], ["O", 0.5028, 0.5058, 0.9658], ["Hf", 0.1755, 0.7312, 0.7653], ["O", 0.5676, 0.9053, 0.721], ["O", 0.437, 0.884, 0.8596], ["Ca", 0.9379, 0.7854, 0.8031], ["O", 0.2991, 0.9084, 0.7917], ["Ca", 0.144, 0.4625, 0.9373], ["O", 0.4034, 0.357, 0.6851], ["Hf", 0.1814, 0.6634, 0.646], ["O", 0.6653, 0.8282, 0.9653], ["Hf", 0.734, 0.27, 0.9329], ["Hf", 0.6039, 0.6373, 0.82], ["Ca", 0.6761, 0.1615, 0.7422], ["O", 0.7007, 0.8622, 0.8427], ["O", 0.9944, 0.0119, 0.6139], ["Hf", 0.5502, 0.6751, 0.9355], ["O", 0.3335, 0.1642, 0.9657], ["O", 0.6854, 0.4906, 0.6612], ["Ca", 0.0362, 0.8626, 0.6435], ["O", 0.8377, 0.661, 0.9643], ["O", 0.3507, 0.8384, 0.6645], ["Ca", 0.326, 0.4397, 0.6453], ["O", 0.154, 0.8811, 0.7404], ["O", 0.1851, 0.8336, 0.6147], ["O", 0.8412, 0.2003, 0.6114], ["O", 0.4584, 0.1768, 0.724], ["Ca", 0.3966, 0.6651, 0.7019], ["Ca", 0.8563, 0.7788, 0.8724], ["Ca", 0.1887, 0.7858, 0.8798], ["O", 0.1307, 0.0448, 0.7977], ["Hf", 0.3431, 0.8357, 0.9394], ["O", 0.7092, 0.0084, 0.7724], ["O", 0.0083, 0.514, 0.6153], ["O", 0.1447, 0.3238, 0.6135], ["O", 0.1701, 0.5483, 0.7812], ["O", 0.7305, 0.3106, 0.781], ["Ca", 0.9749, 0.1129, 0.7636], ["O", 0.0025, 0.507, 0.9662], ["Ca", 0.2917, 0.094, 0.7604], ["O", 0.848, 0.8066, 0.6689], ["Ca", 0.3836, 0.0604, 0.6445], ["O", 0.6436, 0.3304, 0.9655], ["O", 0.0834, 0.8495, 0.8444], ["Ca", 0.0198, 0.4905, 0.7057], ["O", 0.5194, 0.5142, 0.6142], ["Hf", 0.9734, 0.6432, 0.9365], ["O", 0.6807, 0.8228, 0.6133], ["O", 0.1963, 0.5228, 0.6712], ["Ca", 0.5057, 0.0972, 0.8825], ["Ca", 0.7458, 0.9143, 0.6909], ["O", 0.4938, 0.9895, 0.9651], ["O", 0.3294, 0.179, 0.614], ["Ca", 0.3403, 0.927, 0.7072], ["Hf", 0.4498, 0.3277, 0.9374], ["O", 0.1783, 0.3305, 0.9654], ["O", 0.9899, 0.0013, 0.9633], ["O", 0.3476, 0.6632, 0.9645], ["O", 0.1941, 0.2208, 0.7392], ["Hf", 0.5888, 0.3467, 0.6939], ["O", 0.824, 0.187, 0.9636], ["O", 0.1053, 0.2178, 0.6706], ["O", 0.8799, 0.4531, 0.9161], ["O", 0.4653, 0.5979, 0.8543], ["Hf", 0.2478, 0.0024, 0.8238], ["Hf", 0.654, 0.8244, 0.7516], ["O", 0.3328, 0.6638, 0.6152], ["O", 0.8411, 0.8903, 0.732], ["O", 0.4914, 0.467, 0.7957], ["O", 0.505, 0.507, 0.9117], ["Hf", 0.6864, 0.6608, 0.6436], ["Ca", 0.16, 0.0162, 0.9328], ["O", 0.7008, 0.8039, 0.9046], ["O", 0.9997, 0.7913, 0.9075], ["O", 0.4954, 0.6233, 0.7416]]}, "structure_after_r2scan": {"lattice_angstrom": [[9.228, 5.328, 0.0], [-9.228, 5.328, 0.0], [0.0, 0.0, 47.342]], "sites_fractional": [["Si", 0.0026, 0.5006, 0.5805], ["Si", 0.1695, 0.8331, 0.5807], ["Si", 0.0002, 0.002, 0.5793], ["Si", 0.1634, 0.3322, 0.5789], ["Si", 0.332, 0.6651, 0.5803], ["Si", 0.3314, 0.168, 0.5811], ["Si", 0.5031, 0.504, 0.5793], ["Si", 0.6703, 0.8316, 0.5799], ["Si", 0.5028, 0.0064, 0.5801], ["Si", 0.6664, 0.3359, 0.5705], ["Si", 0.8349, 0.6709, 0.5798], ["Si", 0.837, 0.1718, 0.5767], ["C", 0.167, 0.667, 0.5662], ["C", 0.3343, 0.0021, 0.5669], ["C", 0.1667, 0.1673, 0.566], ["C", 0.3335, 0.4996, 0.5664], ["C", 0.5016, 0.8354, 0.5676], ["C", 0.4983, 0.3342, 0.5658], ["C", 0.6688, 0.6671, 0.5651], ["C", 0.8338, 0.0013, 0.5657], ["C", 0.6677, 0.1689, 0.5646], ["C", 0.8359, 0.5029, 0.5665], ["C", 0.0029, 0.8355, 0.5668], ["C", 0.002, 0.3375, 0.5646], ["Si", 0.1671, 0.6666, 0.5264], ["Si", 0.3326, 0.9995, 0.5266], ["Si", 0.1663, 0.166, 0.5262], ["Si", 0.3332, 0.5002, 0.5263], ["Si", 0.4997, 0.8333, 0.5267], ["Si", 0.4986, 0.3331, 0.5251], ["Si", 0.667, 0.6672, 0.5258], ["Si", 0.8337, 0.9998, 0.5259], ["Si", 0.6664, 0.1661, 0.5245], ["Si", 0.8345, 0.5011, 0.5252], ["Si", 0.0007, 0.8343, 0.5264], ["Si", 0.0015, 0.3348, 0.5255], ["C", 0.1667, 0.5, 0.5125], ["C", 0.3333, 0.8333, 0.5125], ["C", 0.1667, 1.0, 0.5125], ["C", 0.3333, 0.3333, 0.5125], ["C", 0.5, 0.6667, 0.5125], ["C", 0.5, 0.1667, 0.5125], ["C", 0.6667, 0.5, 0.5125], ["C", 0.8333, 0.8333, 0.5125], ["C", 0.6667, 1.0, 0.5125], ["C", 0.8333, 0.3333, 0.5125], ["C", 0.0, 0.6667, 0.5125], ["C", 0.0, 0.1667, 0.5125], ["Si", 0.1667, 0.5, 0.4725], ["Si", 0.3333, 0.8333, 0.4725], ["Si", 0.1667, 1.0, 0.4725], ["Si", 0.3333, 0.3333, 0.4725], ["Si", 0.5, 0.6667, 0.4725], ["Si", 0.5, 0.1667, 0.4725], ["Si", 0.6667, 0.5, 0.4725], ["Si", 0.8333, 0.8333, 0.4725], ["Si", 0.6667, 1.0, 0.4725], ["Si", 0.8333, 0.3333, 0.4725], ["Si", 0.0, 0.6667, 0.4725], ["Si", 0.0, 0.1667, 0.4725], ["C", 0.1667, 0.6667, 0.4592], ["C", 0.3333, 0.0, 0.4592], ["C", 0.1667, 0.1667, 0.4592], ["C", 0.3333, 0.5, 0.4592], ["C", 0.5, 0.8333, 0.4592], ["C", 0.5, 0.3333, 0.4592], ["C", 0.6667, 0.6667, 0.4592], ["C", 0.8333, 0.0, 0.4592], ["C", 0.6667, 0.1667, 0.4592], ["C", 0.8333, 0.5, 0.4592], ["C", 0.0, 0.8333, 0.4592], ["C", 0.0, 0.3333, 0.4592], ["Si", 0.1667, 0.6667, 0.4193], ["Si", 0.3333, 0.0, 0.4193], ["Si", 0.1667, 0.1667, 0.4193], ["Si", 0.3333, 0.5, 0.4193], ["Si", 0.5, 0.8333, 0.4193], ["Si", 0.5, 0.3333, 0.4193], ["Si", 0.6667, 0.6667, 0.4193], ["Si", 0.8333, 0.0, 0.4193], ["Si", 0.6667, 0.1667, 0.4193], ["Si", 0.8333, 0.5, 0.4193], ["Si", 0.0, 0.8333, 0.4193], ["Si", 0.0, 0.3333, 0.4193], ["C", 1.0, 0.5, 0.4061], ["C", 0.1667, 0.8333, 0.4061], ["C", 0.0, 0.0, 0.4061], ["C", 0.1667, 0.3333, 0.4061], ["C", 0.3333, 0.6667, 0.4061], ["C", 0.3333, 0.1667, 0.4061], ["C", 0.5, 0.5, 0.4061], ["C", 0.6667, 0.8333, 0.4061], ["C", 0.5, 1.0, 0.4061], ["C", 0.6667, 0.3333, 0.4061], ["C", 0.8333, 0.6667, 0.4061], ["C", 0.8333, 0.1667, 0.4061], ["Si", 1.0, 0.5, 0.3661], ["Si", 0.1667, 0.8333, 0.3661], ["Si", 0.0, 0.0, 0.3661], ["Si", 0.1667, 0.3333, 0.3661], ["Si", 0.3333, 0.6667, 0.3661], ["Si", 0.3333, 0.1667, 0.3661], ["Si", 0.5, 0.5, 0.3661], ["Si", 0.6667, 0.8333, 0.3661], ["Si", 0.5, 1.0, 0.3661], ["Si", 0.6667, 0.3333, 0.3661], ["Si", 0.8333, 0.6667, 0.3661], ["Si", 0.8333, 0.1667, 0.3661], ["C", 0.1667, 0.6667, 0.3528], ["C", 0.3333, 0.0, 0.3528], ["C", 0.1667, 0.1667, 0.3528], ["C", 0.3333, 0.5, 0.3528], ["C", 0.5, 0.8333, 0.3528], ["C", 0.5, 0.3333, 0.3528], ["C", 0.6667, 0.6667, 0.3528], ["C", 0.8333, 0.0, 0.3528], ["C", 0.6667, 0.1667, 0.3528], ["C", 0.8333, 0.5, 0.3528], ["C", 0.0, 0.8333, 0.3528], ["C", 0.0, 0.3333, 0.3528], ["H", 0.1667, 0.6667, 0.3302], ["H", 0.3333, 0.0, 0.3302], ["H", 0.1667, 0.1667, 0.3302], ["H", 0.3333, 0.5, 0.3302], ["H", 0.5, 0.8333, 0.3302], ["H", 0.5, 0.3333, 0.3302], ["H", 0.6667, 0.6667, 0.3302], ["H", 0.8333, 0.0, 0.3302], ["H", 0.6667, 0.1667, 0.3302], ["H", 0.8333, 0.5, 0.3302], ["H", 0.0, 0.8333, 0.3302], ["H", 0.0, 0.3333, 0.3302], ["Si", 0.9994, 0.4983, 0.0015], ["Si", 0.1639, 0.8298, 0.9998], ["Si", 0.997, 0.9997, 0.9978], ["Si", 0.1685, 0.3307, 0.9991], ["Si", 0.3359, 0.663, 1.0], ["Si", 0.329, 0.1626, 0.0004], ["Si", 0.4989, 0.4988, 0.0012], ["Si", 0.666, 0.8316, 0.0002], ["Si", 0.498, 0.9974, 0.9993], ["Si", 0.6602, 0.3314, 0.0003], ["Si", 0.832, 0.6637, 0.9995], ["Si", 0.8317, 0.1708, 0.9986], ["C", 0.1688, 0.6661, 0.013], ["C", 0.3312, 0.9966, 0.0128], ["C", 0.1635, 0.1629, 0.0131], ["C", 0.3331, 0.4983, 0.0136], ["C", 0.4997, 0.832, 0.013], ["C", 0.4957, 0.3311, 0.0137], ["C", 0.667, 0.6658, 0.0132], ["C", 0.8315, 0.0016, 0.0118], ["C", 0.6637, 0.1655, 0.0125], ["C", 0.8304, 0.4971, 0.0134], ["C", 0.9985, 0.8325, 0.0122], ["C", 0.0002, 0.3315, 0.0129], ["Si", 0.1676, 0.6669, 0.0531], ["Si", 0.3327, 0.9991, 0.0529], ["Si", 0.1657, 0.1657, 0.0528], ["Si", 0.333, 0.4996, 0.0532], ["Si", 0.4999, 0.8331, 0.053], ["Si", 0.4989, 0.3329, 0.0534], ["Si", 0.6669, 0.6666, 0.0531], ["Si", 0.8333, 0.0008, 0.0524], ["Si", 0.6662, 0.1663, 0.0528], ["Si", 0.8324, 0.4993, 0.0531], ["Si", 1.0, 0.8336, 0.0526], ["Si", 0.9999, 0.3323, 0.0529], ["C", 0.1667, 0.5, 0.0664], ["C", 0.3333, 0.8333, 0.0664], ["C", 0.1667, 1.0, 0.0664], ["C", 0.3333, 0.3333, 0.0664], ["C", 0.5, 0.6667, 0.0664], ["C", 0.5, 0.1667, 0.0664], ["C", 0.6667, 0.5, 0.0664], ["C", 0.8333, 0.8333, 0.0664], ["C", 0.6667, 1.0, 0.0664], ["C", 0.8333, 0.3333, 0.0664], ["C", 0.0, 0.6667, 0.0664], ["C", 0.0, 0.1667, 0.0664], ["Si", 0.1667, 0.5, 0.1064], ["Si", 0.3333, 0.8333, 0.1064], ["Si", 0.1667, 1.0, 0.1064], ["Si", 0.3333, 0.3333, 0.1064], ["Si", 0.5, 0.6667, 0.1064], ["Si", 0.5, 0.1667, 0.1064], ["Si", 0.6667, 0.5, 0.1064], ["Si", 0.8333, 0.8333, 0.1064], ["Si", 0.6667, 1.0, 0.1064], ["Si", 0.8333, 0.3333, 0.1064], ["Si", 0.0, 0.6667, 0.1064], ["Si", 0.0, 0.1667, 0.1064], ["C", 0.1667, 0.6667, 0.1197], ["C", 0.3333, 0.0, 0.1197], ["C", 0.1667, 0.1667, 0.1197], ["C", 0.3333, 0.5, 0.1197], ["C", 0.5, 0.8333, 0.1197], ["C", 0.5, 0.3333, 0.1197], ["C", 0.6667, 0.6667, 0.1197], ["C", 0.8333, 0.0, 0.1197], ["C", 0.6667, 0.1667, 0.1197], ["C", 0.8333, 0.5, 0.1197], ["C", 0.0, 0.8333, 0.1197], ["C", 0.0, 0.3333, 0.1197], ["Si", 0.1667, 0.6667, 0.1596], ["Si", 0.3333, 0.0, 0.1596], ["Si", 0.1667, 0.1667, 0.1596], ["Si", 0.3333, 0.5, 0.1596], ["Si", 0.5, 0.8333, 0.1596], ["Si", 0.5, 0.3333, 0.1596], ["Si", 0.6667, 0.6667, 0.1596], ["Si", 0.8333, 0.0, 0.1596], ["Si", 0.6667, 0.1667, 0.1596], ["Si", 0.8333, 0.5, 0.1596], ["Si", 0.0, 0.8333, 0.1596], ["Si", 0.0, 0.3333, 0.1596], ["C", 1.0, 0.5, 0.1727], ["C", 0.1667, 0.8333, 0.1727], ["C", 0.0, 0.0, 0.1727], ["C", 0.1667, 0.3333, 0.1727], ["C", 0.3333, 0.6667, 0.1727], ["C", 0.3333, 0.1667, 0.1727], ["C", 0.5, 0.5, 0.1727], ["C", 0.6667, 0.8333, 0.1727], ["C", 0.5, 1.0, 0.1727], ["C", 0.6667, 0.3333, 0.1727], ["C", 0.8333, 0.6667, 0.1727], ["C", 0.8333, 0.1667, 0.1727], ["Si", 1.0, 0.5, 0.2127], ["Si", 0.1667, 0.8333, 0.2127], ["Si", 0.0, 0.0, 0.2127], ["Si", 0.1667, 0.3333, 0.2127], ["Si", 0.3333, 0.6667, 0.2127], ["Si", 0.3333, 0.1667, 0.2127], ["Si", 0.5, 0.5, 0.2127], ["Si", 0.6667, 0.8333, 0.2127], ["Si", 0.5, 1.0, 0.2127], ["Si", 0.6667, 0.3333, 0.2127], ["Si", 0.8333, 0.6667, 0.2127], ["Si", 0.8333, 0.1667, 0.2127], ["C", 0.1667, 0.6667, 0.2261], ["C", 0.3333, 0.0, 0.2261], ["C", 0.1667, 0.1667, 0.2261], ["C", 0.3333, 0.5, 0.2261], ["C", 0.5, 0.8333, 0.2261], ["C", 0.5, 0.3333, 0.2261], ["C", 0.6667, 0.6667, 0.2261], ["C", 0.8333, 0.0, 0.2261], ["C", 0.6667, 0.1667, 0.2261], ["C", 0.8333, 0.5, 0.2261], ["C", 0.0, 0.8333, 0.2261], ["C", 0.0, 0.3333, 0.2261], ["H", 0.1667, 0.6667, 0.2487], ["H", 0.3333, 0.0, 0.2487], ["H", 0.1667, 0.1667, 0.2487], ["H", 0.3333, 0.5, 0.2487], ["H", 0.5, 0.8333, 0.2487], ["H", 0.5, 0.3333, 0.2487], ["H", 0.6667, 0.6667, 0.2487], ["H", 0.8333, 0.0, 0.2487], ["H", 0.6667, 0.1667, 0.2487], ["H", 0.8333, 0.5, 0.2487], ["H", 0.0, 0.8333, 0.2487], ["H", 0.0, 0.3333, 0.2487], ["Hf", 0.8943, 0.3489, 0.7786], ["O", 0.314, 0.9429, 0.9095], ["O", 0.5279, 0.6682, 0.6643], ["Ca", 0.6351, 0.4476, 0.7669], ["O", 0.1907, 0.9979, 0.6809], ["O", 0.8375, 0.6732, 0.6141], ["O", 0.8081, 0.1116, 0.6626], ["O", 0.1618, 0.8189, 0.9639], ["O", 0.5621, 0.175, 0.6758], ["O", 0.5557, 0.2688, 0.9123], ["Hf", 0.546, 0.7806, 0.8735], ["Ca", 0.7192, 0.2526, 0.641], ["O", 0.7216, 0.4632, 0.7213], ["O", 0.8963, 0.198, 0.8015], ["Hf", 0.2224, 0.1756, 0.7009], ["O", 0.694, 0.703, 0.7858], ["Ca", 0.5202, 0.8461, 0.6387], ["Ca", 0.887, 0.7057, 0.7104], ["O", 0.5263, 0.0356, 0.6142], ["O", 0.0338, 0.6596, 0.6753], ["O", 0.1915, 0.6289, 0.7286], ["O", 0.9226, 0.5724, 0.7765], ["Ca", 0.3817, 0.3411, 0.873], ["O", 0.4361, 0.7513, 0.9121], ["Hf", 0.9755, 0.1568, 0.6373], ["Ca", 0.6863, 0.014, 0.8191], ["O", 0.7288, 0.5772, 0.8366], ["O", 0.6941, 0.096, 0.9083], ["O", 0.268, 0.2238, 0.9118], ["Ca", 0.8093, 0.9971, 0.936], ["O", 0.8891, 0.2618, 0.7414], ["O", 0.1547, 0.6495, 0.9207], ["Ca", 0.2783, 0.4168, 0.7686], ["O", 0.3458, 0.1264, 0.8491], ["O", 0.5017, 0.5014, 0.966], ["Hf", 0.1352, 0.6819, 0.7658], ["O", 0.5518, 0.8654, 0.7195], ["O", 0.4963, 0.9129, 0.8543], ["Ca", 0.9038, 0.7391, 0.804], ["O", 0.2469, 0.8638, 0.7922], ["Ca", 0.1048, 0.4282, 0.9361], ["O", 0.3871, 0.3635, 0.6881], ["Hf", 0.1592, 0.6393, 0.6447], ["O", 0.6608, 0.8211, 0.9652], ["Hf", 0.7154, 0.2515, 0.9335], ["Hf", 0.5783, 0.6051, 0.8216], ["Ca", 0.6275, 0.1046, 0.7419], ["O", 0.7009, 0.8252, 0.8433], ["O", 0.9931, 0.0066, 0.6146], ["Hf", 0.5333, 0.6659, 0.9367], ["O", 0.3279, 0.1585, 0.9658], ["O", 0.6622, 0.4609, 0.66], ["Ca", 0.0199, 0.8493, 0.6454], ["O", 0.8357, 0.6566, 0.965], ["O", 0.3299, 0.8148, 0.6627], ["Ca", 0.3226, 0.4226, 0.6452], ["O", 0.099, 0.8195, 0.7404], ["O", 0.1744, 0.8273, 0.6155], ["O", 0.8396, 0.1869, 0.6106], ["O", 0.407, 0.1756, 0.7245], ["Ca", 0.3835, 0.6277, 0.702], ["Ca", 0.8326, 0.7434, 0.8734], ["Ca", 0.1613, 0.7659, 0.8816], ["O", 0.0891, 0.0118, 0.7974], ["Hf", 0.3355, 0.8264, 0.9393], ["O", 0.6533, 0.9527, 0.7744], ["O", 0.0012, 0.5042, 0.6149], ["O", 0.1415, 0.3191, 0.6134], ["O", 0.1237, 0.497, 0.7811], ["O", 0.6793, 0.2689, 0.7773], ["Ca", 0.9362, 0.0746, 0.7652], ["O", 0.0028, 0.5049, 0.9673], ["Ca", 0.235, 0.0388, 0.7588], ["O", 0.8258, 0.7863, 0.6702], ["Ca", 0.3621, 0.0384, 0.6452], ["O", 0.6387, 0.3257, 0.9657], ["O", 0.0538, 0.8186, 0.8448], ["Ca", 0.0097, 0.4476, 0.7037], ["O", 0.5115, 0.5069, 0.6134], ["Hf", 0.9648, 0.6289, 0.9381], ["O", 0.6784, 0.8175, 0.6139], ["O", 0.1778, 0.4992, 0.6693], ["Ca", 0.4964, 0.0873, 0.8812], ["Ca", 0.746, 0.9214, 0.6907], ["O", 0.4889, 0.9858, 0.9644], ["O", 0.3356, 0.1805, 0.6148], ["Ca", 0.2426, 0.8398, 0.7027], ["Hf", 0.4382, 0.3217, 0.9376], ["O", 0.1817, 0.3348, 0.9654], ["O", 0.9884, 0.999, 0.9635], ["O", 0.3518, 0.6642, 0.9644], ["O", 0.1502, 0.1836, 0.7399], ["Hf", 0.5633, 0.3389, 0.6949], ["O", 0.8247, 0.1844, 0.9634], ["O", 0.1049, 0.2011, 0.6706], ["O", 0.8725, 0.4337, 0.9182], ["O", 0.4435, 0.5848, 0.8551], ["Hf", 0.2093, 0.975, 0.8235], ["Hf", 0.6238, 0.7843, 0.7515], ["O", 0.3241, 0.6573, 0.6148], ["O", 0.814, 0.8625, 0.7327], ["O", 0.4493, 0.4318, 0.7992], ["O", 0.4849, 0.4977, 0.9118], ["Hf", 0.6746, 0.6388, 0.6431], ["Ca", 0.1528, 0.0048, 0.9334], ["O", 0.6924, 0.7906, 0.9053], ["O", 0.9878, 0.7733, 0.9079], ["O", 0.4648, 0.581, 0.7434]]}, "definitions": "The barrier for holes is the channel's valence edge less the insulator's, and that for electrons is the insulator's conduction edge less the channel's. By our own rule, the glass's valence edge passes over one filled level for every 20 anions, which in oxides usually puts it 0.2 to 0.7 eV under the highest, and with nitrogen can put it further. Its conduction edge passes over up to as many empty levels that are spread over fewer than ten atoms.", "run_times": ["r²SCAN and HSE06 on the channel's crystal (8 atoms): 8 s on 16 vCPUs (Intel Xeon).", "melt, quench and vibrations of the glass with PET-MAD, 6 runs (108 atoms): 1,564 to 2,542 s each on 4 vCPUs (AMD EPYC).", "r²SCAN relaxation of the glass in the DFT code, 6 runs (108 atoms): 190 to 633 s each on 16 vCPUs (AMD EPYC, Intel Xeon).", "levels of the glass in the DFT code, once with HSE06 and twice with dielectric-dependent PBE0, 6 runs (108 atoms): 453 to 905 s each on 16 vCPUs (AMD EPYC, Intel Xeon).", "melt and quench of the insulator on the channel with PET-MAD, 10 runs (276 atoms): 727 to 1,948 s each on 16 vCPUs (AMD EPYC, Intel Xeon).", "r²SCAN relaxation of the stack in the DFT code, 10 runs (372 atoms): 219 to 561 s each on 16 vCPUs (AMD EPYC, Intel Xeon)."]}